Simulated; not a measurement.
{"material": "amorphous SiO₂/largely crystalline HfO₂ with an oxide layer of 50% La and 50% Sc", "family": "dipole layers between amorphous silica and largely crystalline hafnia", "design": {"dopant": "La", "codopant": "Sc", "share": 50}, "added_cations_1e14_per_cm2": {"La": 3.63, "Sc": 3.63}, "method": "Learned potentials made this structure. NEP89 quenched the two films, and PET-MAD relaxed them, and then, with every mass set to 25 u, melted the middle of the stack at 5000 K, held it at 3200 K for 4.5 ps, cooled it to 1400 K in 9 ps and then to 100 K, and relaxed it. r²SCAN at 500 eV (PAW, Γ point, dipole correction) then relaxed it for up to 12 steps, towards 0.12 eV/Å. Atoms tagged 0 stayed where the potentials put them, and those tagged 2 moved as one body. The undoped stacks' and crystalline oxides' values were calculated beforehand in the DFT code, with the same PAW files. A threshold shift is the vacuum step of a blank, which is the same stack with a layer of HfO₂, less this stack's.", "check_against_measurements": "This method missed its check: for six elements, differences between mean shifts were 0.32 V off, where 0.25 was allowed and predicting no change gives 0.44. That supports a large change's direction, and not its size. The other quantities are unchecked. Measured with Sc alone, in other stacks: −0.05 V for a whole film of its oxide, with fixed charge taken out (Adachi et al., ECS Transactions 11(4), 157, 2007).", "limits": "There is no silicon channel, gate metal or fixed charge, and the layer was put at the interface by hand. The potentials have no explicit long-range electrostatics. PET-MAD's energies favour large dipoles more than r²SCAN's do, so it probably exaggerates differences between layers. The slab's free faces can set its gap. The melt's height is fixed by an assumed volume for each oxide, which the added thickness mostly repeats.", "note": "This is one small glass. Its step scatters from glass to glass by 0.6 to 1.2 V, depending on the layer, so only the mean of many is a prediction. A state's shares are as the DFT code divides it among the atoms, and another division would give other shares.", "zero_of_the_shifts": "The blank only adds HfO₂ to HfO₂, which should shift nothing, yet its vacuum step lies 0.26 ± 0.05 V from that of the stack with no layer, for an unknown cause. So the zero of these shifts is unsure by about that much, and those from the blank were mostly more negative than the measured ones.", "threshold_shift_of_all_cells_V": {"mean": -0.437, "standard_error": 0.065, "cells": 128, "mean_from_the_stack_with_no_layer": -0.172}, "r2SCAN": {"vacuum_step_hafnia_less_silica_eV": -0.509, "slab_gap_eV": 4.381, "highest_filled_state_shares": {"O": 0.94, "Si": 0.0, "Hf": 0.06, "La": 0.0, "Sc": 0.0}, "lowest_empty_state_shares": {"O": 0.4, "Si": 0.0, "Hf": 0.58, "La": 0.01, "Sc": 0.01}, "threshold_shift_V": -1.193, "largest_force_left_eV_per_angstrom": 0.684, "dopants": {"La": {"effective_coordination_number": 5.55, "oxygen_bond_angstrom": 2.396, "share_of_its_oxygens_on_Si": 0.35, "share_of_its_oxygens_on_Hf": 0.74}, "Sc": {"effective_coordination_number": 4.94, "oxygen_bond_angstrom": 2.066, "share_of_its_oxygens_on_Si": 0.5, "share_of_its_oxygens_on_Hf": 0.44}}, "Si_O_Si_bridges": 42, "oxygens_on_one_Si": 12, "O_O_bonds": 0}, "structure_from_the_learned_potentials": {"cell_angstrom": [10.5, 10.5, 29.0], "elements": "O O O O O Si Si Si Si O Si Si O O O O O O O O Si Si O O Si Si O O O O Si O O Si Si O O Si O O Si Si Si Si O Si O O O O O O Si Si O O O Si O O O O O Si O O O O O Si O O Hf O Hf Hf Hf Hf O O O O O O O O O O O Hf O O O O O O O O O O O O O O Hf Hf Hf O O O O O Hf Hf Hf O O O O O Hf Hf Hf Hf Hf Hf O Hf O Hf Hf O O O O O Hf Hf O O Hf O O O La O O O O O La Sc La O O La O O Sc O O Sc Sc O", "tags": "01101001111001001110010101100011110000111111101110000111000000000011100122111121112121122122212112121221121221212121121212212222112211112122211211111111111111111111", "positions_angstrom": [[1.5, 6.109, 8.629], [10.158, 9.858, 12.01], [8.141, 1.231, 11.946], [9.453, 1.032, 5.303], [10.193, 3.231, 16.078], [4.208, 8.184, 6.308], [9.647, 2.476, 6.097], [9.053, 4.354, 15.777], [10.394, 8.298, 11.583], [4.355, 9.35, 11.172], [7.157, 4.132, 9.554], [3.072, 6.487, 8.496], [7.533, 4.379, 7.999], [10.266, 5.092, 12.175], [8.498, 3.562, 5.684], [2.8, 2.696, 7.622], [2.173, 1.589, 9.904], [0.492, 3.648, 10.087], [4.199, 5.026, 17.868], [9.347, 2.106, 7.661], [7.524, 4.675, 6.412], [9.921, 4.729, 10.665], [7.769, 8.031, 7.741], [4.103, 8.192, 13.706], [6.704, 9.218, 7.771], [0.199, 6.988, 8.96], [5.507, 7.012, 11.667], [3.265, 4.152, 5.537], [8.193, 6.123, 6.028], [9.105, 8.671, 5.501], [1.314, 2.523, 10.915], [6.545, 3.185, 12.553], [9.335, 0.533, 9.77], [6.794, 2.041, 11.458], [9.963, 10.041, 5.814], [0.976, 9.902, 5.294], [5.645, 8.907, 6.586], [2.952, 1.328, 8.486], [5.685, 0.885, 11.17], [4.178, 2.968, 13.876], [4.773, 5.817, 10.871], [3.261, 3.946, 13.001], [9.518, 0.672, 11.354], [5.02, 8.446, 12.38], [9.723, 5.926, 9.628], [2.338, 2.895, 6.065], [0.189, 1.73, 11.779], [3.638, 6.525, 9.996], [5.936, 5.104, 10.001], [3.351, 7.867, 7.661], [0.69, 3.065, 5.933], [9.98, 10.101, 7.436], [4.397, 5.188, 6.176], [5.094, 10.357, 10.067], [5.985, 9.274, 9.237], [4.114, 4.817, 11.939], [5.934, 4.643, 5.972], [2.359, 10.478, 5.91], [3.961, 5.355, 7.744], [3.424, 9.337, 5.488], [2.252, 0.192, 7.542], [2.692, 1.472, 5.315], [4.458, 0.77, 8.75], [8.807, 7.499, 6.634], [10.143, 7.243, 7.498], [4.354, 6.725, 5.561], [0.398, 8.215, 9.997], [8.332, 4.342, 10.69], [6.847, 2.59, 9.887], [9.003, 0.622, 8.218], [7.481, 0.161, 7.788], [0.998, 7.664, 12.572], [3.886, 4.988, 23.277], [5.036, 3.237, 23.701], [5.72, 10.294, 17.989], [5.471, 6.677, 18.228], [8.143, 8.408, 19.532], [9.525, 7.169, 16.268], [10.286, 3.246, 23.705], [2.741, 0.377, 14.816], [6.691, 6.754, 20.039], [1.416, 3.437, 19.913], [2.594, 3.244, 23.652], [7.929, 7.757, 15.316], [5.357, 4.988, 21.888], [9.46, 5.494, 14.655], [9.21, 10.358, 19.365], [5.356, 8.49, 21.885], [10.283, 10.245, 23.7], [5.954, 8.085, 15.053], [7.841, 10.244, 23.651], [7.883, 8.493, 21.694], [5.357, 1.491, 21.882], [4.136, 9.698, 19.051], [2.592, 10.241, 23.648], [6.415, 8.775, 13.151], [9.176, 6.69, 19.711], [2.636, 1.496, 21.693], [6.925, 1.552, 17.981], [2.634, 8.495, 21.688], [0.799, 7.177, 15.375], [5.033, 10.24, 23.698], [5.031, 6.738, 23.7], [1.828, 8.689, 17.789], [2.798, 5.05, 19.507], [1.222, 10.246, 22.175], [5.519, 3.299, 18.221], [7.885, 4.992, 21.696], [10.282, 6.742, 23.701], [4.025, 6.838, 19.567], [7.84, 6.746, 23.651], [6.769, 3.225, 20.038], [6.475, 3.24, 22.176], [8.038, 1.501, 19.622], [1.225, 3.246, 22.177], [6.738, 10.312, 19.989], [0.285, 10.121, 16.029], [7.886, 1.496, 21.695], [6.062, 5.967, 14.344], [7.843, 3.244, 23.652], [0.37, 3.399, 18.076], [3.884, 8.489, 23.274], [9.134, 8.493, 23.279], [8.102, 5.089, 19.594], [6.471, 6.74, 22.176], [9.138, 4.992, 23.28], [2.59, 6.745, 23.644], [3.889, 1.49, 23.276], [1.557, 6.68, 20.068], [0.272, 9.966, 18.042], [6.473, 10.241, 22.175], [0.106, 8.495, 21.889], [5.403, 9.939, 15.995], [9.189, 3.295, 19.171], [1.41, 10.038, 19.991], [4.638, 7.344, 16.474], [9.138, 1.495, 23.28], [2.652, 8.367, 19.599], [0.108, 1.499, 21.889], [2.635, 4.99, 21.691], [1.22, 6.744, 22.172], [0.806, 1.469, 18.022], [1.707, 4.87, 17.718], [0.106, 4.994, 21.887], [2.868, 1.387, 19.389], [6.718, 5.04, 18.098], [6.695, 8.416, 18.049], [2.416, 2.71, 16.1], [7.719, 3.636, 15.355], [2.204, 3.099, 12.124], [2.59, 8.703, 15.504], [0.777, 6.05, 13.648], [0.772, 1.433, 14.861], [9.444, 8.393, 17.825], [5.052, 3.457, 16.152], [7.782, 6.182, 12.767], [4.448, 1.459, 17.662], [2.472, 4.934, 14.073], [4.065, 1.621, 15.613], [4.094, 3.356, 19.639], [9.209, 5.311, 17.15], [3.132, 4.503, 16.194], [6.026, 3.966, 14.412], [8.947, 7.638, 11.737]]}, "structure_after_r2SCAN": {"cell_angstrom": [10.5, 10.5, 29.0], "elements": "O O O O O Si Si Si Si O Si Si O O O O O O O O Si Si O O Si Si O O O O Si O O Si Si O O Si O O Si Si Si Si O Si O O O O O O Si Si O O O Si O O O O O Si O O O O O Si O O Hf O Hf Hf Hf Hf O O O O O O O O O O O Hf O O O O O O O O O O O O O O Hf Hf Hf O O O O O Hf Hf Hf O O O O O Hf Hf Hf Hf Hf Hf O Hf O Hf Hf O O O O O Hf Hf O O Hf O O O La O O O O O La Sc La O O La O O Sc O O Sc Sc O", "tags": "01101001111001001110010101100011110000111111101110000111000000000011100122111121112121122122212112121221121221212121121212212222112211112122211211111111111111111111", "positions_angstrom": [[1.5, 6.109, 8.629], [10.167, 9.838, 12.025], [8.244, 1.289, 11.944], [9.453, 1.032, 5.303], [9.762, 3.047, 15.735], [4.208, 8.184, 6.308], [9.647, 2.476, 6.097], [8.668, 4.206, 15.482], [10.686, 8.332, 11.654], [4.275, 9.361, 11.061], [7.054, 4.096, 9.515], [3.072, 6.487, 8.496], [7.533, 4.379, 7.999], [10.263, 4.727, 12.057], [8.498, 3.562, 5.684], [2.8, 2.696, 7.622], [2.044, 1.511, 9.807], [0.083, 3.435, 9.83], [3.735, 4.935, 17.485], [9.347, 2.106, 7.661], [7.524, 4.675, 6.412], [9.758, 4.645, 10.576], [7.769, 8.031, 7.741], [4.088, 8.114, 13.49], [6.704, 9.218, 7.771], [0.206, 6.991, 8.968], [5.531, 7.038, 11.415], [3.265, 4.152, 5.537], [8.193, 6.123, 6.028], [9.105, 8.671, 5.501], [1.178, 2.569, 10.67], [6.424, 3.136, 12.39], [9.366, 0.494, 9.764], [6.847, 1.984, 11.392], [9.963, 10.041, 5.814], [0.976, 9.902, 5.294], [5.645, 8.907, 6.586], [2.952, 1.328, 8.486], [5.821, 0.767, 11.103], [3.82, 2.776, 13.448], [4.734, 5.78, 10.814], [3.065, 3.966, 12.702], [9.593, 0.672, 11.334], [4.996, 8.427, 12.207], [9.727, 5.962, 9.67], [2.338, 2.895, 6.065], [0.306, 1.705, 11.753], [3.547, 6.486, 10.018], [5.716, 4.923, 9.87], [3.351, 7.867, 7.661], [0.69, 3.065, 5.933], [9.98, 10.101, 7.436], [4.397, 5.188, 6.176], [5.093, 10.332, 10.015], [5.976, 9.228, 9.215], [4.217, 4.914, 12.058], [5.934, 4.643, 5.972], [2.359, 10.478, 5.91], [3.961, 5.355, 7.744], [3.424, 9.337, 5.488], [2.252, 0.192, 7.542], [2.692, 1.472, 5.315], [4.458, 0.77, 8.75], [8.807, 7.499, 6.634], [10.143, 7.243, 7.498], [4.354, 6.725, 5.561], [0.434, 8.218, 10.016], [8.128, 4.534, 10.659], [6.985, 2.52, 9.82], [9.003, 0.622, 8.218], [7.481, 0.161, 7.788], [1.382, 7.778, 12.561], [3.391, 4.862, 22.852], [4.541, 3.111, 23.277], [5.274, 10.21, 17.626], [5.008, 6.552, 17.857], [7.688, 8.278, 19.12], [9.281, 6.977, 16.023], [9.791, 3.12, 23.281], [2.379, 0.233, 14.465], [6.213, 6.668, 19.61], [0.938, 3.299, 19.528], [2.099, 3.118, 23.228], [7.775, 7.669, 15.002], [4.862, 4.862, 21.463], [9.146, 5.353, 14.416], [8.729, 10.247, 18.919], [4.861, 8.364, 21.461], [9.788, 10.12, 23.276], [5.74, 8.07, 14.937], [7.346, 10.118, 23.226], [7.388, 8.368, 21.269], [4.862, 1.365, 21.458], [3.681, 9.578, 18.65], [2.096, 10.115, 23.224], [6.395, 8.728, 12.974], [8.683, 6.553, 19.367], [2.14, 1.37, 21.269], [6.483, 1.454, 17.579], [2.139, 8.369, 21.264], [0.539, 6.952, 15.123], [4.538, 10.114, 23.274], [4.536, 6.612, 23.276], [1.408, 8.563, 17.373], [2.325, 4.94, 19.111], [0.727, 10.12, 21.751], [5.058, 3.187, 17.818], [7.39, 4.866, 21.271], [9.787, 6.617, 23.277], [3.554, 6.714, 19.189], [7.344, 6.621, 23.227], [6.277, 3.112, 19.62], [5.98, 3.114, 21.751], [7.584, 1.382, 19.216], [0.73, 3.121, 21.753], [6.27, 10.169, 19.566], [-0.171, 9.9, 15.644], [7.391, 1.37, 21.27], [5.881, 5.97, 14.203], [7.348, 3.118, 23.228], [-0.116, 3.267, 17.737], [3.389, 8.363, 22.849], [8.639, 8.367, 22.854], [7.636, 4.947, 19.177], [5.976, 6.614, 21.752], [8.642, 4.867, 22.855], [2.095, 6.619, 23.22], [3.394, 1.364, 22.852], [1.075, 6.562, 19.633], [-0.163, 9.823, 17.642], [5.978, 10.116, 21.751], [-0.389, 8.369, 21.464], [5.056, 9.927, 15.622], [8.722, 3.138, 18.849], [0.934, 9.91, 19.571], [4.247, 7.293, 16.124], [8.643, 1.369, 22.856], [2.197, 8.247, 19.185], [-0.388, 1.373, 21.465], [2.14, 4.864, 21.267], [0.725, 6.618, 21.748], [0.348, 1.341, 17.58], [1.237, 4.706, 17.343], [-0.39, 4.868, 21.462], [2.39, 1.27, 18.958], [6.263, 4.932, 17.68], [6.29, 8.292, 17.538], [2.035, 2.571, 15.686], [7.278, 3.58, 15.115], [2.217, 3.521, 11.413], [2.294, 8.543, 15.065], [0.493, 6.061, 13.337], [0.38, 1.259, 14.58], [9.08, 8.208, 17.54], [4.601, 3.392, 15.754], [7.566, 6.382, 12.734], [4.018, 1.359, 17.275], [2.2, 4.868, 13.762], [3.708, 1.502, 15.19], [3.615, 3.242, 19.223], [8.846, 5.106, 16.899], [2.65, 4.39, 15.834], [5.649, 3.966, 14.109], [9.518, 7.348, 12.142]]}, "run_times": ["melt and quench of 2 cells with the learned potential PET-MAD, 64 runs (164 atoms): 2,180 to 5,998 s each on 4 vCPUs (AMD EPYC, Intel Xeon).", "r²SCAN relaxation, 128 runs (164 atoms): 141 to 934 s each on 16 vCPUs (AMD EPYC, Intel Xeon).", "HSE06 single point, 4 runs (164 atoms): 595 to 769 s each on 16 vCPUs (AMD EPYC, Intel Xeon)."]}